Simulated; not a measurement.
{"formula": "K2LiPaTe4", "space_group": "P2/m", "property": "spin–orbit splittings at the band edges", "method": {"name": "r²SCAN with spin–orbit coupling", "program": "dft", "known_error": "In our tests on 11 semiconductors with no atom heavier than tellurium, r²SCAN's split-off energies were typically 5% under the measured ones (in Carrier and Wei, arXiv:cond-mat/0403409), while its gaps are usually too narrow, and its spin splittings have had only one test against measurement (Sakano et al., arXiv:1205.3005)."}, "notes": ["The bands, and so the gap, were made self-consistent with spin–orbit coupling, with no atom moved.", "The crystal has an inversion, which with time reversal keeps every level twofold, so no band's spins are split.", "Coordinates of k are in the reciprocal axes of the conventional cell.", "The remaining notes are on the crystal's structure and ground state.", "Few compounds of Pa have been made, so a missing competing phase is likelier than usual.", "Without spin–orbit coupling, a narrow gap in r²SCAN+rVV10 of a compound of Sb, Te, Hg or Tl can be too wide as well as too narrow.", "With spin–orbit coupling a gap in r²SCAN+rVV10 is usually too narrow, so it needn't be nearer the real one than the gap without."], "values": {"r²SCAN_gap_without_the_coupling_eV": 0.97, "r²SCAN_gap_with_the_coupling_eV": 0.72, "valence_top_at": "near k = (0.2, 0.06, −0.29)", "conduction_bottom_at": "zone-boundary point k = (0.5, 0.5, 0)", "valence_spin_splitting_meV": 0, "valence_spin_splitting_coefficient_α_eV_Å": 0, "conduction_spin_splitting_meV": 0, "conduction_spin_splitting_coefficient_α_eV_Å": 0}, "structure": {"cell": {"a": 7.554, "b": 4.533, "c": 8.391, "beta": 107.61}, "sites": [["K", "1a", 0, 0, 0], ["K", "1e", 0.5, 0.5, 0], ["Li", "1f", 0, 0.5, 0.5], ["Pa", "1g", 0.5, 0, 0.5], ["Te", "2m", 0.2476, 0, 0.7044], ["Te", "2n", 0.2671, 0.5, 0.2944]], "relaxed_in": "r²SCAN+rVV10", "starting_structure": "a calculated one from the Alexandria database"}, "ground_state": {"method": "r²SCAN+rVV10", "program": "dft", "energy_above_hull_meV_per_atom": 31, "magnetic_order": "none"}, "notes_on_the_results": {"notes": ["Without the coupling, neither edge is a threefold level that lies clear of the other bands, so no split-off energy is given."]}, "run_times": {"this_property": ["r²SCAN single point, 2 runs (8 atoms): 13 s (36 k-points) and 24 s (140 k-points) on 4 vCPUs (Intel Xeon).", "r²SCAN single point with band energies, 2 runs (8 atoms, 96 k-points): 13 s (bands at 159 k-points) and 13 s (bands at 73 k-points) on 16 vCPUs (Intel Xeon).", "r²SCAN single point with band energies (8 atoms, 96 k-points, bands at 17 k-points): 22 s on 4 vCPUs (Intel Xeon).", "r²SCAN+SOC single point with band energies (8 atoms, 54 k-points, with a search for the band edges over many further k-points): 21 s on 16 vCPUs (Intel Xeon).", "Together these used 16 vCPU-minutes."]}}